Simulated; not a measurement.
{"material": "amorphous Hf₆₄Ti₂₁Al₁₅ oxide", "family": "amorphous high-κ oxides", "design": {"base": "Hf", "second": "Ti", "second_percent": 21, "third": "Al", "third_percent": 15, "fourth": null, "fourth_percent": 0, "nitrogen": 0}, "nominal_atomic_percent": {"Al": 5.13, "Hf": 21.88, "O": 65.81, "Ti": 7.18}, "method": "The learned potential PET-MAD-S 1.6 cooled 6 melts of about 101 atoms (starting temperature 3900 to 4400 K) at 86 to 97 K/ps, with its pressure corrected to DFT's, to 45% of their starting temperature, and then to 300 K in a few ps. r²SCAN+rVV10 then relaxed each glass's atoms and volume at 0 K. Springs kept the hot anions from pairing. So fast a quench leaves more disorder than a real glass has, and the composition may really crystallise or unmix. VASP then calculated the cells in r²SCAN+rVV10 at one k-point, without spin. A cell counts as relaxed if no force is over 0.15 eV/Å. A learned potential proposes how the ions follow a strain or a field, and directions in which it slides are pinned. That can leave one cell's modulus a fifth too high. The moduli are Voigt's averages, an upper bound. Neighbours are counted within 1.32 times the cation's usual distance to its three nearest anions, and their means are over the cations. The mean bond length averages each kind of bond's median. The formation energy is from the elements' crystals and molecules, whose runs had their own cutoff and k-meshes, with no correction. The electrons' responses are plain r²SCAN's. The spectrum is of independent electrons on a finer mesh, with the empty bands raised by HSE06's shift. Tauc's line is fitted where α is 30,000 to 200,000 per cm, and no gap is given where it ends well below the cells' lowest transitions. The index is at 633 nm, from ε∞ in a finite field, with that spectrum's dispersion.", "check_against_measurements": {"summary": "Against measurements on dense films and bulk glasses of oxides and oxynitrides, this method's mean error, and its root-mean-square error in a change, were: density 1% low and 5% (45 cases); Young's modulus 18% low and 21% (29 cases); index 1% high and 3% (34 cases); dielectric constant κ 3% low and 37% (76 cases); Tauc gap 13% low and 23% (31 cases, and 1 with no value). Over amorphous materials of all sorts, they were 1% high and 2% for 50 bond lengths, and 1% high and 13% for 53 coordination numbers. No formation energy or thermal conductivity was compared.", "properties": {"density": {"bar": "met", "least_change_taken_as_resolved": "12%"}, "Young's modulus": {"bar": "missed, with an error in a change of 21% (23% among films), against a bar of 11% and 64% for predicting no change", "least_change_taken_as_resolved": "26%"}, "refractive index": {"bar": "missed, with an error in a change of 4.1% among films, against a bar of 3.5% and 19% for predicting no change", "least_change_taken_as_resolved": "7%"}, "dielectric constant κ": {"bar": "missed, with an error in a change of 37% (45% among films), against a bar of 15% and 90% for predicting no change", "least_change_taken_as_resolved": "57%"}, "Tauc gap": {"bar": "missed, with an error in a change of 23%, against a bar of 9% and 39% for predicting no change", "least_change_taken_as_resolved": "26%"}, "mean bond length": {"bar": "missed, with an error in a change of 2.7% among films, against a bar of 2% and 22% for predicting no change", "least_change_taken_as_resolved": "4%"}, "mean coordination number": {"bar": "missed, with an error in a change of 13% (15% among films), against a bar of 10% and 69% for predicting no change", "least_change_taken_as_resolved": "17%"}}}, "density_g_per_cm3": {"mean": 7.56, "standard_error": 0.076, "cells": 6}, "youngs_modulus_gpa": {"mean": 146.888, "standard_error": 4.471, "cells": 6}, "refractive_index": {"mean": 2.106, "standard_error": 0.009, "cells": 4}, "static_dielectric_constant": {"mean": 18.554, "standard_error": 0.721, "cells": 4}, "tauc_gap_ev": {"mean": 4.367, "standard_error": 0.089, "cells": 4}, "mean_coordination": {"mean": 5.913, "standard_error": 0.023, "cells": 6}, "mean_bond_length_angstrom": {"mean": 2.035, "standard_error": 0.002, "cells": 6}, "formation_energy_ev_per_atom": {"mean": -3.567, "standard_error": 0.009, "cells": 6}, "reuss_lower_bound_on_youngs_modulus_gpa": 135.417, "neighbours": {"Al": {"O": {"number": 4.719, "median_distance_angstrom": 1.822}}, "Hf": {"O": {"number": 6.409, "median_distance_angstrom": 2.105}}, "O": {"Al": {"number": 0.379, "median_distance_angstrom": 1.822}, "Hf": {"number": 2.126, "median_distance_angstrom": 2.105}, "Ti": {"number": 0.57, "median_distance_angstrom": 1.915}}, "Ti": {"O": {"number": 5.279, "median_distance_angstrom": 1.915}}}, "spectrum": {"note": "Near and below the gap it includes the defect states that so fast a quench leaves.", "photon_energy_ev": [3.4, 3.9, 4.4, 4.9, 5.4, 5.9, 6.4, 6.9, 7.4], "epsilon_2": [0.0, 0.001, 0.019, 0.343, 1.064, 1.967, 2.31, 2.937, 3.823]}, "notes_on_the_results": {"remarks": ["HSE06's highest filled and lowest empty levels at Γ, which may be a defect's, lie 4.31, 3.88, 4.49, 4.37 eV apart in the cells. It puts the six levels on each side of the gap 1.25 eV further apart, on average, than r²SCAN does.", "Tauc's line is fitted to the cells' mean r²SCAN spectrum of independent electrons, raised by that much, where α is 30,000 to 200,000 cm⁻¹. α first reaches 10,000 cm⁻¹ at 4.65 eV and 100,000 cm⁻¹ at 5.35 eV.", "The cells' own indices are 2.110, 2.128, 2.085, 2.103, and those cells' mean density is 7.639 g/cm³."]}, "run_times": ["melt and quench on the learned potential PET-MAD-S 1.6 (with VASP's single points, to correct its pressure), 6 runs (97 to 102 atoms): 5,821 to 11,914 s each on 4 vCPUs (AMD EPYC).", "r²SCAN+rVV10 relaxation in VASP, 6 runs (97 to 102 atoms): 461 to 1,060 s each on 16 vCPUs (AMD EPYC, Intel Xeon).", "r²SCAN response to a field in VASP, 4 runs (97 to 102 atoms): 1,407 to 2,417 s each on 16 vCPUs (AMD EPYC, Intel Xeon).", "r²SCAN+rVV10 force constants in VASP, 4 runs (97 to 102 atoms): 495 to 1,879 s each on 16 vCPUs (AMD EPYC, Intel Xeon).", "r²SCAN+rVV10 elastic constants in VASP, 6 runs (97 to 102 atoms): 946 to 1,808 s each on 16 vCPUs (AMD EPYC, Intel Xeon).", "HSE06 levels in VASP, 4 runs (97 to 102 atoms): 224 to 347 s each on 16 vCPUs (AMD EPYC, Intel Xeon).", "r²SCAN optical spectrum in VASP, 4 runs (97 to 102 atoms): 507 to 800 s each on 16 vCPUs (AMD EPYC, Intel Xeon)."]}